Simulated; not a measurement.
{"formula": "Y4Ge3", "space_group": "I-43d", "property": "orbital make-up of the electronic states", "method": {"name": "r²SCAN, with Löwdin's projections of the states", "program": "our DFT code", "known_error": "In our tests on 61 crystals, our DFT code and VASP agreed within 0.05 eV on a centre and 1 point on a share nine times in ten, but another choice of orbitals often changes a share by 10 to 60% of itself, and typically moves a centre by 0.1 eV, or by 0.3 for an early metal's d and 0.7 for a metal's p."}, "notes": ["Our DFT code projects the states on free atoms' orbitals, made orthogonal by Löwdin's method, and our own script averages over energy, so counts and shares are approximate.", "A shell's centre is the mean energy of the middle 80% of its filled states, over all its element's atoms, and its marks are the means around their 10% and 90% points. Its count includes its share of the bonds, so a formally empty shell has one too.", "Energies are from the Fermi level, and states are counted down to −17 eV. A shell may have gaps between its marks, so its centre is a mean and needn't be a level. Weight in a distant band can pull a mark far out, and the centre too.", "Densities of states are of both spins, and are converged to about 5%, except beside narrow peaks and in dips. Those at the Fermi level are averaged over about 0.1 eV, so beside a steep edge they take in its tail.", "The rest of the states lies in shells that aren't named, such as most elements' outer s, or in no orbital, as between the atoms. Most metals' empty p shells aren't projected on, so their neighbours' counts and shares take in part of that weight.", "The d shell of Y is wide enough to take in part of the neighbours' states, so its weight in the filled states and at the Fermi level can be too high."], "caution": "Some of these results are doubtful; see the notes after them.", "structure": {"cell": {"a": 8.847}, "sites": [["Y", "16c", 0.0648, 0.0648, 0.0648], ["Ge", "12a", 0.375, 0, 0.25]], "relaxed_in": "r²SCAN", "starting_structure": "a calculated one from the Alexandria database"}, "values": {"filled_shells": {"Y 4d": {"electrons_per_atom": 1.9, "centre_eV": -2.43, "lower_mark_eV": -7.1, "upper_mark_eV": -1.0}, "Ge 4s": {"electrons_per_atom": 1.4, "centre_eV": -8.43, "lower_mark_eV": -9.0, "upper_mark_eV": -7.3}, "Ge 4p": {"electrons_per_atom": 3.3, "centre_eV": -2.18, "lower_mark_eV": -3.6, "upper_mark_eV": -1.1}}, "states_at_the_fermi_level_per_eV_per_atom": 0.055, "mean_states_per_eV_per_atom_in_ranges_from_the_fermi_level": {"−1.5 to 0 eV": 0.47, "−0.3 to 0 eV": 0.022, "0 to 0.3 eV": 0.87, "0 to 1.5 eV": 0.64}, "shares_at_the_fermi_level_percent": {"Y 4d": 90, "Ge 4p": 4, "Ge 4s": 1, "the rest": 5}, "states_at_the_fermi_level_per_eV_per_atom_of_its_element": {"Y 4d": 0.086, "Ge 4s": 0.001, "Ge 4p": 0.006}}, "ground_state": {"method": "r²SCAN", "program": "our DFT code", "energy_above_hull_meV_per_atom": 0, "magnetic_order": "none"}, "notes_on_the_results": {"notes": ["Averaged over about 0.1 eV, the curve that gives the ranges' means has 0.252 at its own Fermi level, so the figures at the Fermi level depend much on how the states are smeared and sampled.", "Within 1.5 eV of the Fermi level the density of states, per eV and atom and averaged over about 0.1 eV, is highest (1.23) at −1.35 eV. It stays above half of that from −2.43 to −0.93 eV. Within 1.5 eV of the Fermi level it is lowest (0.021) at −0.15 eV."]}, "run_times": {"this_property": ["Our DFT code, r²SCAN single point with density of states (14 atoms, 6×6×6 k-mesh, 11×11×11 k-mesh for the density of states): 30 s on 16 vCPUs (Intel Xeon)."]}}